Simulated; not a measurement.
{"formula": "RbKHgBr4", "space_group": "P2_1/m", "property": "effective masses", "method": {"name": "r²SCAN+rVV10 without spin–orbit coupling or phonons, as the bare bands' conductivity masses, averaged over each edge's carriers at 300 K", "program": "The DFT code and BoltzTraP2 26.3.1", "known_error": "In our tests against HSE06 with spin–orbit coupling, r²SCAN's mean masses were 8% off for the electrons of 12 semiconductors and 13% off for the holes of nine, which were mostly too light."}, "notes": ["A carrier's mass is the harmonic mean over directions.", "The distance to the next band is the least at one k-point, among the states within 0.1 eV of the edge.", "Spin–orbit coupling on its heavy atoms can change the masses markedly.", "The remaining notes are on the crystal's structure and ground state.", "The gap of a halide in r²SCAN+rVV10 is typically 25 to 35% too narrow, by our tests."], "values": {"electron_mass_mₑ": 0.55, "electron_masses_by_direction_mₑ": {"along b": 0.46, "along c": 0.54, "normal to the bc plane": 0.72}, "electron_density_of_states_mass_mₑ": 0.54, "effective_density_of_conduction_states_at_300_K_per_cm3": 9.8e+18, "conduction_bottom_at": "Γ", "distance_to_the_next_conduction_band_eV": 0.56, "hole_mass_mₑ": 1.2, "hole_masses_by_direction_mₑ": {"along b": 0.42, "along [10−1]": 24, "at 12° from [101]": 37}, "hole_density_of_states_mass_mₑ": 3.9, "effective_density_of_valence_states_at_300_K_per_cm3": 1.9e+20, "valence_top_at": "Γ", "distance_to_the_next_valence_band_eV": 0.0}, "structure": {"cell": {"a": 7.517, "b": 7.48, "c": 9.217, "beta": 107.66}, "sites": [["Rb", "2e", 0.2387, 0.25, 0.0563], ["K", "2e", 0.2298, 0.25, 0.5598], ["Hg", "2e", 0.7663, 0.25, 0.6844], ["Br", "2e", 0.5646, 0.25, 0.3992], ["Br", "2e", 0.5846, 0.25, 0.8853], ["Br", "4f", 0.0147, 0.5133, 0.7435]], "relaxed_in": "r²SCAN+rVV10", "starting_structure": "a calculated one from the Alexandria database"}, "ground_state": {"method": "r²SCAN+rVV10", "program": "dft", "energy_above_hull_meV_per_atom": 23, "magnetic_order": "none"}, "run_times": {"this_property": ["r²SCAN+rVV10 single point with band energies, 6 runs (14 atoms, 3×3×3 k-mesh): from 13 s (bands at 39 k-points) to 33 s (bands at 320 k-points) on 16 vCPUs, summing to 2.2 min.", "BoltzTraP2, band interpolation and Boltzmann transport (14 atoms, 5 bands, 675 irreducible k-points): 17 s on 4 vCPUs (AMD EPYC).", "Together these used 36 vCPU-minutes."]}}